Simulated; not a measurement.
{"formula": "W2MoCoB3", "space_group": "Cmcm", "property": "surface energy and work function", "of": {"face": "(0 0 1)", "terminations": ["MoB, with WB at 1.56 Å beneath it as cut", "WB, with Co at 1.12 Å beneath it as cut"]}, "method": {"name": "r²SCAN on a slab", "program": "dft", "known_error": "In our r²SCAN tests, work functions were 0.2 eV too low on average and up to 0.7 (37 faces of 16 crystals), and five elements' mean surface energies within 21% of measurement; compounds' are untested."}, "notes": ["The slab has no spin, so any moment that Co would take up at the face is left out.", "The surface stress is rough: in our test on one face of a metal, it went from 0.8 to 1.9 N/m with the mesh and the thickness.", "The cut breaks 22.6 W–Mo (2.84 to 2.87 Å), 15.0 Mo–B (2.35 Å), 15.0 W–B (2.31 Å), 7.5 B–B (1.89 Å), 7.5 Mo–Co (2.68 Å) and 7.5 W–W (3.09 Å) bonds per nm², for the two new faces together.", "The slab's two sides differ, so its energy and stress are their means, and any pair of numbers is in the order of the terminations.", "The slab is bare and stoichiometric. A learned potential (PET-OMat) chose its cut and starting positions, from which r²SCAN relaxed it, with its middle held. A reconstruction may have been missed, and no other thickness was tried.", "The values leave out spin–orbit coupling.", "The remaining notes are on the crystal's structure and ground state.", "r²SCAN puts the magnetic metals Cr, Fe and Co too low in energy beside many of their compounds, so one that has been made can seem unstable, most of all where that element is among its competing phases."], "structure": {"cell": {"a": 3.162, "b": 8.409, "c": 10.732}, "sites": [["W", "8f", 0, 0.2884, 0.1062], ["Mo", "4c", 0, 0.001, 0.25], ["Co", "4a", 0, 0, 0], ["B", "4c", 0, 0.7079, 0.25], ["B", "8f", 0, 0.4148, 0.6022]], "relaxed_in": "r²SCAN", "starting_structure": "a calculated one, made by putting other elements into a structure from the Materials Project or the Crystallography Open Database and relaxing it with the learned potential PET-OMat", "slab": {"atoms": 14, "thickness_A": 10.7, "surface_cell": {"a": 3.16, "b": 4.49, "gamma": 69.4}}}, "values": {"mean_surface_energy_J_per_m2": 3.73, "work_function_eV": [4.0, 4.05], "mean_tensile_surface_stress_averaged_over_directions_N_per_m": 2.7, "outer_atoms_move_out_from_slab_middle_A": [{"Mo": -0.07, "B": -0.08}, {"B": -0.08, "W": -0.14}]}, "ground_state": {"method": "r²SCAN", "program": "dft", "energy_above_hull_meV_per_atom": 3, "magnetic_order": "none"}, "notes_on_the_results": {"notes": ["Another cut of this face gives 3.91 J/m²."]}, "run_times": {"this_property": ["The learned potential PET-OMat, first guess at the structure, which DFT may not use (14 atoms): 10 s on 4 vCPUs (AMD EPYC).", "The learned potential PET-OMat, screening and relaxations of candidate slabs, 4 runs: from 33 s (at most 112 atoms, 1 face) to 4.9 min (at most 112 atoms, 13 faces) on 16 vCPUs (AMD EPYC), summing to 7.6 min.", "r²SCAN relaxation in a fixed cell, 4 runs (cell with vacuum): from 14 s (14 atoms, 144 k-points, 5 steps) to 75 s (28 atoms, 54 k-points, 5 steps) on 16 vCPUs, summing to 3.5 min.", "r²SCAN single point, 8 runs: from 17 s (14 atoms, 2,268 k-points) to 2.5 min (14 atoms, 1,722 k-points) on 16 vCPUs, summing to 9.1 min.", "Together these used 5.4 vCPU-hours.", "These runs were for 4 cuts of its faces together."]}}